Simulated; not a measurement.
{"formula": "TlGaSiO4", "space_group": "P6_3", "property": "effective masses", "method": {"name": "r²SCAN without spin–orbit coupling or phonons, as the bare bands' conductivity masses, averaged over each edge's carriers at 300 K", "program": "The DFT code and BoltzTraP2 26.3.1"}, "notes": ["A carrier's mass is the harmonic mean over directions.", "The distance to the next band is the least at one k-point, among the states within 0.1 eV of the edge.", "Spin–orbit coupling on its heavy atoms can change the masses markedly.", "Coordinates of k are in the reciprocal axes of the conventional cell.", "The remaining notes are on the crystal's structure and ground state.", "The gap in r²SCAN is typically 20 to 30% too narrow, by our tests.", "With spin–orbit coupling a gap in r²SCAN is usually too narrow, so it needn't be nearer the real one than the gap without."], "caution": "Some of these results are doubtful; see the notes after them.", "values": {"electron_mass_mₑ": 0.8, "electron_masses_by_direction_mₑ": {"in the ab plane": 0.81, "along c": 0.79}, "electron_density_of_states_mass_mₑ": 1.6, "effective_density_of_conduction_states_at_300_K_per_cm3": 5.2e+19, "conduction_bottom_at": "M", "distance_to_the_next_conduction_band_eV": 1.02, "hole_mass_mₑ": 5.3, "hole_masses_by_direction_mₑ": {"in the ab plane": 7.0, "along c": 3.6}, "hole_density_of_states_mass_mₑ": 15, "effective_density_of_valence_states_at_300_K_per_cm3": 1.5e+21, "valence_top_at": "near k = (0.35, 0.31, 0.36)", "distance_to_the_next_valence_band_eV": 0.0}, "structure": {"cell": {"a": 5.263, "c": 8.996}, "sites": [["Tl", "2a", 0, 0, 0], ["Ga", "2b", "1/3", "2/3", 0.2006], ["Si", "2b", "1/3", "2/3", 0.8176], ["O", "2b", "1/3", "2/3", 0.9978], ["O", "6c", 0.0237, 0.6302, 0.7601]], "relaxed_in": "r²SCAN", "starting_structure": "a calculated one, made by putting other elements into a structure from the Materials Project or the Crystallography Open Database and relaxing it with the learned potential PET-OMat"}, "ground_state": {"method": "r²SCAN", "program": "dft", "energy_above_hull_meV_per_atom": 0, "magnetic_order": "none"}, "notes_on_the_results": {"on_the_method": {"known_error": "We have no test on bands as narrow as its holes', whose masses depend strongly on the functional, and whose real carriers often hop as small polarons."}}, "run_times": {"this_property": ["r²SCAN single point with band energies, 2 runs (14 atoms, 75 k-points): 12 s (bands at 1 k-point) and 22 s (bands at 36 k-points) on 4 vCPUs (Intel Xeon).", "r²SCAN single point with band energies, 4 runs (14 atoms, 75 k-points): from 12 s (bands at 229 k-points) to 40 s (bands at 320 k-points) on 16 vCPUs (Intel Xeon), summing to 98 s.", "BoltzTraP2, band interpolation and Boltzmann transport (14 atoms, 5 bands, 482 irreducible k-points): 7 s on 4 vCPUs (AMD EPYC).", "Together these used 29 vCPU-minutes."]}}